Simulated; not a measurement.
{"formula": "Rb2Pb2Si2O7", "space_group": "P-3m1", "property": "refractive index and optical absorption", "method": {"name": "r²SCAN by independent particles, moved to HSE06's gap, without excitons, local fields, phonons or spin–orbit coupling", "program": "dft", "known_error": "In our tests on 54 crystals with direct gaps over 1.2 eV, it missed the refractive index measured below the gap by 3% on average, while Abbe numbers were about a quarter too high, and absorption near the edge was often only half the measured."}, "notes": ["If p, d or f levels of Pb form a band edge, spin–orbit coupling mixes them, which can shrink the spread between polarisations.", "The remaining notes are on the crystal's structure and ground state.", "The gap in r²SCAN is typically 20 to 30% too narrow, by our tests."], "caution": "Some of these results are doubtful; see the notes after them.", "values": {"refractive_index_at_long_wavelengths": 1.85, "electronic_permittivity": 3.41, "refractive_index_at_589_nm": 1.89, "refractive_index_at_589_nm_by_polarisation": {"across c": 1.92, "along c": 1.85}, "birefringence_at_long_wavelengths": 0.057, "birefringence_at_589_nm": 0.073, "abbe_number": 25, "onset_of_direct_absorption_at_1_per_μm_eV": 4.48, "onset_above_band_gap_eV": 0.1, "onset_of_direct_absorption_at_10_per_μm_eV": 4.6, "direct_absorption_at_589_nm_per_μm": 0, "efficiency_of_an_ideal_solar_cell_0.5_μm_thick_by_direct_absorption_percent": 0.0}, "structure": {"cell": {"a": 5.717, "c": 7.907}, "sites": [["Rb", "2d", "1/3", "2/3", 0.4127], ["Pb", "2d", "1/3", "2/3", 0.8923], ["Si", "2c", 0, 0, 0.2097], ["O", "1a", 0, 0, 0], ["O", "6i", 0.1559, 0.8441, 0.7256]], "relaxed_in": "r²SCAN", "starting_structure": "a calculated one, made by putting other elements into a structure from the Materials Project or the Crystallography Open Database and relaxing it with the learned potential PET-OMat"}, "ground_state": {"method": "r²SCAN", "program": "dft", "energy_above_hull_meV_per_atom": 0, "magnetic_order": "none"}, "notes_on_the_results": {"notes": ["Every transition is moved up by 0.66 eV, which makes the least direct gap 4.48 eV, as in HSE06. The band gap in HSE06 is 4.37 eV, and without phonons nothing is absorbed between the two.", "The transition across r²SCAN's least direct gap, at K, is allowed: its Kane energy 2|p|²/m is 2.85 eV, as a mean over polarisations (4.3 across c and 0.00 along c). That is summed over the 2 transitions within about 0.03 eV of the lowest.", "Some polarisation reaches 1 per μm at 4.48 eV, and at 4.98 eV all of them do, a spread of 0.50 eV. By axis, it is first reached at 4.48 eV across c and 4.98 eV along c.", "Up to 11 eV, the mean ε₂, smoothed by 0.1 eV, has peaks of 4.5 at 5.4 eV, 4.0 at 6.8 eV, 3.3 at 7.9 eV and 2.6 at 9.6 eV.", "Spin–orbit coupling, which is left out, narrows the least direct gap by 0.09 eV, and may move the onsets by as much.", "The onsets share the error of HSE06's gap. In our tests on crystals other than halides to which it gave 4 to 6 eV, HSE06 missed 14 measured band gaps by 0.4 eV on average, nearly always too narrow, and 28 edges of absorption by as much, either way."]}, "run_times": {"this_property": ["HSE06 single point with band energies (13 atoms, 36 k-points, bands at 6 k-points): 14 s on 16 vCPUs (AMD EPYC).", "r²SCAN single point with independent-particle optics (13 atoms, 100 k-points, 94 bands, k·p interpolation between the k-points): 28 s on 4 vCPUs (AMD EPYC).", "r²SCAN single point with independent-particle optics (13 atoms, 100 k-points, 1 k-point for the optics, 25 empty bands): 9 s on 4 vCPUs (AMD EPYC).", "Together these used 6.2 vCPU-minutes."]}}